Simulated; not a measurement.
{"material": "amorphous SiO₂/largely crystalline HfO₂ with an oxide layer of 50% Ga and 50% Sc", "family": "dipole layers between amorphous silica and largely crystalline hafnia", "design": {"dopant": "Ga", "codopant": "Sc", "share": 50}, "added_cations_1e14_per_cm2": {"Ga": 3.63, "Sc": 3.63}, "method": "Learned potentials made this structure. NEP89 quenched the two films, and PET-MAD relaxed them, and then, with every mass set to 25 u, melted the middle of the stack at 5000 K, held it at 3200 K for 4.5 ps, cooled it to 1400 K in 9 ps and then to 100 K, and relaxed it. r²SCAN at 500 eV (PAW, Γ point, dipole correction) then relaxed it for up to 12 steps, towards 0.12 eV/Å. Atoms tagged 0 stayed where the potentials put them, and those tagged 2 moved as one body. The undoped stacks' and crystalline oxides' values were calculated beforehand in the DFT code, with the same PAW files. A threshold shift is the vacuum step of a blank, which is the same stack with a layer of HfO₂, less this stack's.", "check_against_measurements": "This method missed its check: for six elements, differences between mean shifts were 0.32 V off, where 0.25 was allowed and predicting no change gives 0.44. That supports a large change's direction, and not its size. The other quantities are unchecked. No measured shift was compared for Ga. Measured with Sc alone, in other stacks: −0.05 V for a whole film of its oxide, with fixed charge taken out (Adachi et al., ECS Transactions 11(4), 157, 2007).", "limits": "There is no silicon channel, gate metal or fixed charge, and the layer was put at the interface by hand. The potentials have no explicit long-range electrostatics. PET-MAD's energies favour large dipoles more than r²SCAN's do, so it probably exaggerates differences between layers. The slab's free faces can set its gap. The melt's height is fixed by an assumed volume for each oxide, which the added thickness mostly repeats.", "note": "This is one small glass. Its step scatters from glass to glass by 0.6 to 1.2 V, depending on the layer, so only the mean of many is a prediction. A state's shares are as the DFT code divides it among the atoms, and another division would give other shares.", "zero_of_the_shifts": "The blank only adds HfO₂ to HfO₂, which should shift nothing, yet its vacuum step lies 0.26 ± 0.05 V from that of the stack with no layer, for an unknown cause. So the zero of these shifts is unsure by about that much, and those from the blank were mostly more negative than the measured ones. This layer's mean shift is negative from the blank and positive from the stack with no layer, so the calculation doesn't show which way it moves a threshold.", "threshold_shift_of_all_cells_V": {"mean": -0.052, "standard_error": 0.061, "cells": 126, "mean_from_the_stack_with_no_layer": 0.207}, "r2SCAN": {"vacuum_step_hafnia_less_silica_eV": -1.75, "slab_gap_eV": 4.206, "highest_filled_state_shares": {"O": 0.95, "Si": 0.0, "Hf": 0.04, "Ga": 0.0, "Sc": 0.0}, "lowest_empty_state_shares": {"O": 0.42, "Si": 0.01, "Hf": 0.4, "Ga": 0.02, "Sc": 0.16}, "threshold_shift_V": 0.106, "largest_force_left_eV_per_angstrom": 0.059, "dopants": {"Ga": {"effective_coordination_number": 3.71, "oxygen_bond_angstrom": 1.821, "share_of_its_oxygens_on_Si": 0.73, "share_of_its_oxygens_on_Hf": 0.27}, "Sc": {"effective_coordination_number": 5.16, "oxygen_bond_angstrom": 2.091, "share_of_its_oxygens_on_Si": 0.29, "share_of_its_oxygens_on_Hf": 0.71}}, "Si_O_Si_bridges": 41, "oxygens_on_one_Si": 14, "O_O_bonds": 0}, "structure_from_the_learned_potentials": {"cell_angstrom": [10.5, 10.5, 29.0], "elements": "O O O O O O Si Si Si O O O Si O Si Si Si Si O O O O O Si O O O Si O O Si O O O Si O O O Si O O Si O O O O O Si Si O Si O O O O O Si O O Si O Si O Si Si Si O O Si O O O O Hf Hf O Hf Hf O O Hf O O O Hf O O O O O O O Hf O Hf O O O O O Hf Hf O O O Hf Hf Hf O Hf O Hf O O O Hf O Hf O O O O O Hf O O O O O Hf O O Hf O Hf O O O Hf O O Hf Hf O Ga Sc O O Sc O Ga O O O O Sc Sc O Ga O O Ga O O", "tags": "11001100000011010001100001110101101101101100000100001011100001010101011112222112122221212122212121222122211211112112121221211112221211111111221211111111111111111111", "positions_angstrom": [[1.347, 2.829, 11.585], [2.896, 4.459, 10.155], [2.245, 6.961, 6.146], [9.739, 0.756, 5.36], [6.542, 1.796, 15.242], [7.775, 10.069, 9.619], [4.377, 3.445, 6.928], [8.325, 4.834, 6.708], [2.793, 5.748, 7.075], [3.972, 4.904, 6.295], [1.731, 2.239, 8.998], [9.006, 8.667, 5.687], [4.836, 1.159, 11.581], [4.284, 3.325, 14.517], [6.05, 4.673, 8.936], [9.061, 9.739, 10.608], [5.438, 9.182, 6.764], [8.047, 7.608, 6.484], [8.058, 1.578, 7.13], [2.56, 4.582, 13.044], [3.338, 6.801, 11.177], [2.16, 9.079, 7.897], [0.265, 2.458, 6.936], [9.608, 6.411, 8.719], [4.755, 3.789, 8.488], [6.856, 3.982, 10.183], [4.297, 6.023, 14.299], [3.324, 9.632, 16.41], [3.973, 8.956, 6.089], [7.73, 3.79, 12.787], [6.451, 1.424, 7.008], [6.111, 2.097, 11.803], [0.071, 4.099, 13.617], [10.213, 9.863, 7.567], [9.444, 6.906, 11.622], [3.635, 1.95, 10.856], [1.187, 9.284, 5.489], [5.329, 5.907, 9.702], [4.186, 4.583, 13.543], [9.506, 5.06, 7.821], [9.226, 6.03, 10.239], [1.344, 3.376, 13.106], [5.422, 9.258, 8.407], [1.712, 4.614, 7.546], [3.032, 2.526, 6.814], [6.487, 8.022, 6.358], [5.645, 2.652, 6.296], [3.698, 5.912, 9.884], [9.346, 2.083, 6.27], [3.34, 6.514, 8.387], [2.411, 8.58, 6.361], [6.914, 4.845, 7.555], [8.726, 8.338, 11.357], [8.411, 7.38, 8.093], [0.063, 9.55, 9.929], [9.103, 0.352, 11.779], [2.423, 2.905, 10.348], [0.404, 7.352, 8.49], [8.251, 6.157, 5.771], [1.647, 2.975, 7.569], [6.047, 0.08, 6.204], [3.113, 6.791, 15.134], [5.942, 1.275, 8.541], [6.54, 3.663, 11.761], [10.173, 9.781, 5.946], [6.185, 10.345, 9.352], [8.738, 3.546, 5.786], [5.343, 10.383, 10.742], [0.667, 8.96, 8.511], [5.211, 4.512, 12.303], [2.396, 5.793, 16.15], [4.398, 0.652, 13.09], [7.614, 9.507, 14.344], [2.073, 4.453, 22.108], [9.07, 4.447, 22.114], [0.321, 0.312, 21.816], [0.326, 7.037, 23.209], [8.891, 5.611, 17.478], [5.561, 9.402, 19.925], [7.324, 5.562, 21.829], [9.073, 0.268, 18.376], [7.324, 0.313, 21.823], [5.575, 5.893, 23.64], [0.305, 3.034, 21.625], [3.822, 1.784, 23.209], [9.351, 9.434, 19.924], [2.071, 0.644, 23.626], [2.106, 6.829, 19.831], [5.57, 3.081, 23.594], [9.156, 6.908, 19.173], [2.081, 8.337, 23.572], [3.84, 8.286, 21.621], [0.317, 1.785, 23.208], [9.622, 9.718, 16.665], [3.831, 7.039, 23.209], [1.89, 1.925, 19.013], [9.076, 8.334, 23.586], [8.828, 6.375, 13.003], [2.077, 5.897, 23.632], [2.064, 3.083, 23.575], [5.576, 9.698, 22.105], [0.498, 8.035, 19.544], [9.072, 0.639, 23.634], [3.825, 0.313, 21.814], [5.581, 8.335, 23.584], [7.35, 2.9, 19.501], [7.392, 7.894, 19.554], [5.576, 4.448, 22.117], [9.21, 1.739, 19.729], [3.598, 2.802, 19.494], [2.0, 4.252, 19.987], [5.514, 5.499, 18.42], [5.567, 0.638, 23.632], [5.68, 6.855, 19.876], [1.719, 9.87, 16.287], [7.32, 1.785, 23.216], [5.708, 4.199, 19.984], [9.072, 9.698, 22.107], [2.037, 9.357, 19.965], [9.079, 5.891, 23.638], [3.83, 3.034, 21.628], [3.818, 4.235, 18.094], [3.828, 5.561, 21.824], [0.35, 0.758, 15.55], [7.525, 9.382, 18.212], [0.22, 4.664, 17.999], [0.968, 7.501, 17.643], [9.063, 3.082, 23.592], [7.318, 3.032, 21.631], [2.074, 9.703, 22.101], [7.303, 4.125, 17.818], [0.322, 5.559, 21.823], [3.775, 8.211, 19.528], [5.297, 1.745, 19.2], [0.278, 3.114, 19.445], [8.931, 4.198, 19.965], [3.924, 0.478, 15.666], [3.952, 6.782, 18.074], [2.154, 5.635, 18.149], [7.044, 6.762, 17.653], [0.32, 8.284, 21.623], [7.328, 7.039, 23.216], [8.1, 2.502, 16.088], [7.33, 8.283, 21.626], [2.042, 6.584, 12.401], [5.925, 0.073, 14.672], [1.704, 2.092, 14.188], [1.912, 7.262, 14.115], [7.737, 8.586, 16.249], [8.596, 4.413, 15.608], [3.532, 1.711, 14.369], [9.214, 7.057, 16.099], [3.683, 8.219, 15.686], [7.467, 1.44, 17.863], [5.979, 9.566, 16.333], [0.386, 8.155, 15.769], [5.736, 0.027, 18.198], [9.189, 1.47, 14.646], [8.986, 10.379, 13.494], [3.837, 9.633, 17.949], [9.992, 1.792, 17.124], [8.887, 4.751, 13.767], [0.049, 9.717, 14.275], [0.533, 7.044, 11.663]]}, "structure_after_r2SCAN": {"cell_angstrom": [10.5, 10.5, 29.0], "elements": "O O O O O O Si Si Si O O O Si O Si Si Si Si O O O O O Si O O O Si O O Si O O O Si O O O Si O O Si O O O O O Si Si O Si O O O O O Si O O Si O Si O Si Si Si O O Si O O O O Hf Hf O Hf Hf O O Hf O O O Hf O O O O O O O Hf O Hf O O O O O Hf Hf O O O Hf Hf Hf O Hf O Hf O O O Hf O Hf O O O O O Hf O O O O O Hf O O Hf O Hf O O O Hf O O Hf Hf O Ga Sc O O Sc O Ga O O O O Sc Sc O Ga O O Ga O O", "tags": "11001100000011010001100001110101101101101100000100001011100001010101011112222112122221212122212121222122211211112112121221211112221211111111221211111111111111111111", "positions_angstrom": [[1.532, 2.832, 11.617], [2.912, 4.485, 10.127], [2.245, 6.961, 6.146], [9.739, 0.756, 5.36], [6.856, 1.913, 15.0], [7.804, 10.103, 9.514], [4.377, 3.445, 6.928], [8.325, 4.834, 6.708], [2.793, 5.748, 7.075], [3.972, 4.904, 6.295], [1.731, 2.239, 8.998], [9.006, 8.667, 5.687], [4.957, 1.234, 11.5], [4.611, 3.607, 14.518], [6.05, 4.673, 8.936], [9.079, 9.818, 10.516], [5.438, 9.182, 6.764], [8.047, 7.608, 6.484], [8.058, 1.578, 7.13], [2.858, 4.696, 12.938], [3.344, 6.866, 11.1], [2.16, 9.079, 7.897], [0.265, 2.458, 6.936], [9.608, 6.411, 8.719], [4.755, 3.789, 8.488], [6.984, 3.995, 10.077], [4.626, 6.281, 13.993], [3.678, 9.816, 16.202], [3.973, 8.956, 6.089], [8.047, 3.721, 12.595], [6.451, 1.424, 7.008], [6.289, 2.103, 11.688], [0.393, 4.425, 13.447], [10.213, 9.863, 7.567], [9.431, 7.038, 11.595], [3.787, 2.013, 10.724], [1.187, 9.284, 5.489], [5.347, 5.902, 9.708], [4.478, 4.765, 13.42], [9.506, 5.06, 7.821], [9.298, 6.082, 10.26], [1.627, 3.55, 13.059], [5.422, 9.258, 8.407], [1.712, 4.614, 7.546], [3.032, 2.526, 6.814], [6.487, 8.022, 6.358], [5.645, 2.652, 6.296], [3.718, 5.924, 9.859], [9.346, 2.083, 6.27], [3.34, 6.514, 8.387], [2.411, 8.58, 6.361], [6.914, 4.845, 7.555], [8.695, 8.445, 11.291], [8.411, 7.38, 8.093], [0.098, 9.563, 9.915], [9.172, 0.509, 11.593], [2.504, 2.913, 10.305], [0.404, 7.352, 8.49], [8.251, 6.157, 5.771], [1.647, 2.975, 7.569], [6.047, 0.08, 6.204], [3.458, 6.977, 14.903], [5.942, 1.275, 8.541], [6.777, 3.649, 11.656], [10.173, 9.781, 5.946], [6.206, 10.345, 9.326], [8.738, 3.546, 5.786], [5.413, 10.384, 10.746], [0.667, 8.96, 8.511], [5.497, 4.544, 12.205], [2.876, 5.855, 15.867], [4.544, 0.843, 13.042], [8.004, 9.7, 14.139], [2.496, 4.52, 21.783], [9.494, 4.514, 21.789], [0.745, 0.378, 21.491], [0.75, 7.103, 22.884], [9.302, 5.725, 17.176], [5.995, 9.47, 19.614], [7.748, 5.629, 21.504], [9.446, 0.362, 18.118], [7.748, 0.38, 21.498], [5.999, 5.96, 23.315], [0.729, 3.1, 21.3], [4.246, 1.85, 22.884], [9.756, 9.509, 19.62], [2.495, 0.71, 23.301], [2.51, 6.896, 19.515], [5.993, 3.148, 23.269], [9.576, 7.012, 18.856], [2.505, 8.403, 23.247], [4.264, 8.352, 21.296], [0.741, 1.852, 22.883], [10.015, 9.887, 16.408], [4.254, 7.105, 22.884], [2.306, 2.005, 18.65], [9.5, 8.401, 23.261], [8.744, 6.448, 12.914], [2.5, 5.964, 23.307], [2.488, 3.15, 23.25], [6.0, 9.765, 21.78], [0.925, 8.12, 19.219], [9.496, 0.705, 23.309], [4.249, 0.38, 21.489], [6.004, 8.402, 23.259], [7.754, 2.98, 19.207], [7.794, 7.975, 19.237], [5.999, 4.514, 21.792], [9.592, 1.819, 19.477], [3.997, 2.88, 19.175], [2.396, 4.314, 19.656], [5.925, 5.578, 18.112], [5.991, 0.705, 23.307], [6.093, 6.922, 19.574], [2.089, 10.09, 16.078], [7.744, 1.851, 22.891], [6.115, 4.274, 19.673], [9.495, 9.764, 21.782], [2.45, 9.432, 19.654], [9.503, 5.958, 23.313], [4.254, 3.101, 21.303], [4.235, 4.315, 17.792], [4.252, 5.627, 21.499], [0.729, 0.97, 15.37], [7.921, 9.469, 17.903], [0.644, 4.773, 17.66], [1.424, 7.636, 17.314], [9.487, 3.148, 23.267], [7.742, 3.098, 21.306], [2.498, 9.769, 21.776], [7.7, 4.185, 17.525], [0.746, 5.626, 21.498], [4.192, 8.271, 19.224], [5.686, 1.817, 18.913], [0.674, 3.178, 19.074], [9.351, 4.291, 19.616], [4.344, 0.702, 15.611], [4.377, 6.87, 17.763], [2.577, 5.699, 17.837], [7.452, 6.836, 17.358], [0.744, 8.351, 21.298], [7.752, 7.105, 22.891], [8.39, 2.636, 15.871], [7.754, 8.35, 21.301], [2.064, 6.696, 12.318], [6.256, 0.18, 14.404], [2.03, 2.352, 14.202], [2.15, 7.419, 14.002], [8.109, 8.701, 15.945], [8.901, 4.534, 15.375], [3.902, 1.977, 14.376], [9.625, 7.21, 15.839], [3.99, 8.431, 15.407], [7.832, 1.509, 17.594], [6.33, 9.639, 16.042], [0.758, 8.357, 15.505], [6.122, 0.116, 17.894], [9.561, 1.676, 14.454], [9.362, 10.611, 13.312], [4.227, 9.712, 17.713], [10.368, 1.984, 16.956], [9.116, 4.816, 13.545], [0.45, 9.968, 14.028], [0.506, 7.261, 11.774]]}, "run_times": ["melt and quench of 2 cells with the learned potential PET-MAD, 64 runs (164 atoms): 2,582 to 6,351 s each on 4 vCPUs (AMD EPYC, Intel Xeon).", "r²SCAN relaxation, 127 runs (164 atoms): 113 to 1,102 s each on 16 vCPUs (AMD EPYC, Intel Xeon).", "HSE06 single point, 4 runs (164 atoms): 692 to 893 s each on 16 vCPUs (AMD EPYC, Intel Xeon)."]}